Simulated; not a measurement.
{"formula": "TiO2", "space_group": "P4_2/mnm", "property": "thermal expansion", "method": {"name": "harmonic phonons by finite displacements in r²SCAN", "program": "Our DFT code for the forces and phonopy 4.13 for the interpolation, with our own scripts for the force constants and sums", "known_error": "In our tests of r²SCAN, 11 of 136 crystals with a measured structure had an imaginary mode, and in 7 crystals whose lowest mode was at 20i to 73i cm⁻¹, VASP's lay within 9 cm⁻¹ of it."}, "notes": ["Wavevectors q are in the reciprocal axes of the conventional cell.", "The remaining notes are on the crystal's structure and ground state.", "A real form can lie above another if it is made at high pressure or temperature. DFT can also misrank two forms, as r²SCAN puts rutile above anatase, and hcp Co above bcc.", "The gap in r²SCAN is typically 20 to 30% too narrow, by our tests."], "structure": {"cell": {"a": 4.597, "c": 2.953}, "sites": [["Ti", "2a", 0, 0, 0], ["O", "4f", 0.3046, 0.3046, 0]], "relaxed_in": "r²SCAN", "starting_structure": "a measured one from the Crystallography Open Database"}, "values": {"mean_linear_expansion_at_300_K_1e-6_per_K": null}, "measured": ["The measured linear thermal expansion is 7.9 × 10⁻⁶/K, at room temperature (quoted by Schick et al., arXiv:1701.03966, 2017).", "The measured linear thermal expansion is 9.37 × 10⁻⁶/K, along c, at 298 K, by synchrotron x-ray diffraction, on a powder (Hummer et al., 2007).", "The measured linear thermal expansion is 7 × 10⁻⁶/K, in the basal plane, at 298 K, by synchrotron x-ray diffraction, on a powder (Hummer et al., 2007)."], "ground_state": {"method": "r²SCAN", "program": "our DFT code", "energy_above_hull_meV_per_atom": 14, "magnetic_order": "none"}, "notes_on_the_results": {"notes": ["No expansion was calculated, since the quasi-harmonic approximation needs every phonon to be real.", "There are imaginary modes at 1 of the 16 wavevectors that were calculated. The lowest calculated mode is 22i cm⁻¹ at q = (1/2, 1/2, 1/4). It has 100% of its kinetic energy on Ti, and moves the atoms mostly perpendicular to c. Ti moves furthest. So the crystal would probably distort at 0 K, unless zero-point motion prevents it. Heat can make such a structure stable, which harmonic phonons can't show.", "The remaining notes are on the crystal's structure and ground state.", "The crystal lies 14 meV per atom above another structure of this formula, a measured one (COD 7206075) in space group I4_1/amd."]}, "run_times": {"this_property": ["Our DFT code, r²SCAN single point, 11 runs (6 atoms): from 6 s (384 k-points) to 37 s (432 k-points) on 4 vCPUs, summing to 4.2 min.", "Our DFT code, r²SCAN single point, 72 runs: from 7 s (12 atoms, 216 k-points) to 2.0 min (48 atoms, 64 k-points) on 16 vCPUs, summing to 40 min.", "Our DFT code, r²SCAN DFPT permittivity and Born charges with their ground state (6 atoms, 216 k-points, 288-point k-mesh for the field's response in a reduced basis): 90 s on 4 vCPUs (Intel Xeon).", "phonopy, phonon spectrum and thermal properties from given force constants, 2 runs (6 atoms): 3 s each on 4 vCPUs (AMD EPYC).", "phonopy, phonon density of states from given force constants (6 atoms): 2 s on 4 vCPUs (AMD EPYC).", "Together these used 11 vCPU-hours."]}}